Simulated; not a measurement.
{"formula": "SrCoGe3", "space_group": "Cmmm", "property": "electric field gradients and quadrupole couplings", "method": {"name": "r²SCAN", "program": "dft", "known_error": "In our tests on 74 crystals, none a known magnet or with a U, 83 quadrupole couplings lay typically 10% from the measured ones, but small ones can be far off, and in four salts with nearly degenerate d orbitals Fe's Mössbauer splittings were mostly 1.6 to 3 times too large."}, "notes": ["The gradients are for atoms at rest. Vzz is the tensor's principal value of largest size. A coupling is the size of eQVzz/h, for the isotope's tabulated quadrupole moment Q (Stone, IAEA, INDC(NDS)-0833, 2021). A site's number counts its element's sites in the structure's order.", "The gradients are those of the magnetic state, whose order, uneven filling of the orbitals or slight distortion can give a site a gradient or an asymmetry that the structure's symmetry forbids. Where it makes a site's atoms differ, the largest is given. An NQR line leaves out the hyperfine field of that order, which would split it.", "The remaining notes are on the crystal's structure and ground state.", "r²SCAN puts the magnetic metals Cr, Fe and Co too low in energy beside many of their compounds, so one that has been made can seem unstable, most of all where that element is among its competing phases.", "r²SCAN can give a metal moments that are too large, or that the real one lacks, and can choose the wrong order."], "caution": "Some of these results are doubtful; see the notes after them.", "structure": {"cell": {"a": 4.188, "b": 21.793, "c": 4.338}, "sites": [["Sr", "4i", 0, 0.169, 0], ["Co", "4j", 0, 0.395, 0.5], ["Ge", "4i", 0, 0.4433, 0], ["Ge", "4j", 0, 0.0572, 0.5], ["Ge", "4j", 0, 0.2863, 0.5]], "relaxed_in": "r²SCAN", "starting_structure": "a calculated one from the Alexandria database"}, "values": {"sites": {"Sr": {"Vzz_1e21_V_per_m2": 1.88, "asymmetry": 0.59, "isotope": "87Sr", "quadrupole_coupling_size_MHz": 13.9, "highest_NQR_line_MHz": 2.24}, "Co": {"Vzz_1e21_V_per_m2": 3.82, "asymmetry": 0.85, "Vzz_axis": "along c", "isotope": "59Co", "quadrupole_coupling_size_MHz": 38.8, "highest_NQR_line_MHz": 7.67}, "Ge1": {"Vzz_1e21_V_per_m2": 15.5, "asymmetry": 0.17, "isotope": "73Ge", "quadrupole_coupling_size_MHz": 73.5, "highest_NQR_line_MHz": 12.2}, "Ge2": {"Vzz_1e21_V_per_m2": 17.0, "asymmetry": 0.1, "isotope": "73Ge", "quadrupole_coupling_size_MHz": 80.6, "highest_NQR_line_MHz": 13.4}, "Ge3": {"Vzz_1e21_V_per_m2": 8.94, "asymmetry": 0.07, "isotope": "73Ge", "quadrupole_coupling_size_MHz": 42.4, "highest_NQR_line_MHz": 7.06}}}, "ground_state": {"method": "r²SCAN", "program": "dft", "energy_above_hull_meV_per_atom": 89, "magnetic_order": "antiferromagnetic"}, "notes_on_the_results": {"notes": ["By Löwdin's projections, Co's d orbitals hold 7.94 electrons, and dxy + dx²−y² − (dxz + dyz)/2 − dz² is +0.14, with z along the axis of Vzz. These counts move charge from anions to cations, so they compare only between sites with like neighbours, and to about 0.03 electron. A positive imbalance makes Vzz more positive, but uneven p orbitals, which aren't counted, often outweigh it.", "At Sr, Ge1, Ge2 and Ge3, a coarser mesh of k-points may change the gradient by up to a quarter, or by 0.04 × 10²¹ V/m² where it is small.", "Where the asymmetry is near 1, Vzz's sign and axis say little.", "The remaining notes are on the crystal's structure and ground state.", "Another structure of this formula, one built by analogy with a form of SrIrGe₃, in space group I4mm, lies 52 meV per atom below the crystal."]}, "run_times": {"this_property": ["r²SCAN single point with electric field gradients, 2 runs (20 atoms, spin-polarised): 3.6 min (240 k-points) and 6.5 min (450 k-points) on 16 vCPUs (Intel Xeon).", "r²SCAN single point (20 atoms, 240 k-points, spin-polarised): 4.1 min on 16 vCPUs (Intel Xeon).", "Together these used 3.8 vCPU-hours."]}}